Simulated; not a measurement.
{"formula": "Cs2Rb3TlCl6", "space_group": "C2/m", "property": "Bader charges", "method": {"name": "r²SCAN+rVV10, with Bader's analysis of the density", "program": "our DFT code", "known_error": "In our tests on over 100 crystals, our DFT code's and VASP's mean charges of an element differed by 0.01 e in the median, and by about 0.3 e at most, in perchlorates, where our DFT code's match a calculation with all the electrons."}, "notes": ["A Bader charge is not an oxidation state: in a salt it's usually smaller, and in an alloy it also counts how the atoms share the space.", "Our own script averages the atoms' charges, and gives any maximum of the density on a bond between two like atoms of a non-metal or metalloid to those atoms.", "The values leave out spin–orbit coupling.", "The remaining notes are on the crystal's structure and ground state.", "Without spin–orbit coupling, the gap in r²SCAN+rVV10 of a halide of Tl or Pb is typically about 10% too narrow.", "With spin–orbit coupling a gap in r²SCAN+rVV10 is usually too narrow, so it needn't be nearer the real one than the gap without."], "values": {"mean_charges_e": {"Cs": 0.85, "Rb": 0.85, "Tl": 0.73, "Cl": -0.83}, "mean_basin_volumes_Å3": {"Cs": 38.7, "Rb": 29.0, "Tl": 35.0, "Cl": 38.6}}, "structure": {"cell": {"a": 20.499, "b": 4.682, "c": 9.428, "beta": 103.76}, "sites": [["Cs", "4i", 0.3349, 0, 0.1694], ["Rb", "2a", 0, 0, 0], ["Rb", "4i", 0.3327, 0, 0.6639], ["Tl", "2c", 0, 0, 0.5], ["Cl", "4i", 0.1628, 0, 0.094], ["Cl", "4i", 0.164, 0, 0.5703], ["Cl", "4i", 0.4954, 0, 0.7425]], "relaxed_in": "r²SCAN+rVV10", "starting_structure": "a calculated one from the Alexandria database"}, "ground_state": {"method": "r²SCAN+rVV10", "program": "our DFT code", "energy_above_hull_meV_per_atom": 30, "magnetic_order": "none"}, "notes_on_the_results": {"notes": ["The basins leave out 2% of the cell, where the density is under 0.001 electrons per bohr³."]}, "run_times": {"this_property": ["Our DFT code, r²SCAN+rVV10 single point with Bader charges (12 atoms, 96 k-points): 20 s on 16 vCPUs (Intel Xeon)."]}}